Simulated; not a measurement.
{"formula": "Sr2YTaO6", "space_group": "P2_1/c", "property": "relaxed structure and ground state", "method": {"name": "PBE", "program": "dft", "in_general": "The crystal is relaxed with density functional theory in a plane-wave PAW code, using PBE, a GGA functional, with spin. DFT starts from a learned potential's guess (PET-MAD or PET-OMat) where that lies near the starting structure, and from the starting structure too where the guess goes far. A few collinear magnetic orders are tried wherever a moment survives, and the relaxation keeps the starting symmetry unless such an order lowers it. All this is at 0 K, for perfectly ordered crystals, without zero-point energy, spin–orbit coupling, a Hubbard U or long-range dispersion forces."}, "values": {"volume_Å3_per_atom": 14.37, "density_g_per_cm3": 6.25, "formation_energy_eV_per_atom": -3.177, "band_gap_eV": 3.9, "least_direct_gap_eV": 3.93, "magnetic_order": "none"}, "structure": {"cell": {"a": 5.84, "b": 5.928, "c": 10.132, "beta": 124.99}, "sites": [["Sr", "4e", 0.2583, 0.0366, 0.7495], ["Y", "2a", 0, 0, 0], ["Ta", "2d", 0.5, 0, 0.5], ["O", "4e", 0.1835, 0.0249, 0.2654], ["O", "4e", 0.2678, 0.6976, 0.0414], ["O", "4e", 0.3508, 0.226, 0.0457]], "relaxed_in": "PBE", "starting_structure": "a measured one from the Crystallography Open Database", "before_relaxation": {"space_group": "P2_1/c", "cell": {"a": 5.812, "b": 5.859, "c": 10.075, "beta": 125.08}, "sites": [["Sr", "4e", 0.2557, 0.0295, 0.7497], ["Y", "2a", 0, 0, 0], ["Ta", "2d", 0.5, 0, 0.5], ["O", "4e", 0.1883, 0.0196, 0.2635], ["O", "4e", 0.2658, 0.6984, 0.0384], ["O", "4e", 0.3441, 0.2259, 0.041]]}}, "measured": ["Measured at 293 K: a = 5.812 Å, b = 5.859 Å, c = 10.075 Å and β = 125.08° (Howard et al., Acta Crystallographica B, 2005; COD 2100266). The relaxed volume is 2.4% larger. In the measured cell, the relaxed fractional coordinates put every atom within 0.06 Å of its measured place."], "notes_on_the_results": {"notes": ["Relaxed Sr₂YTaO₆: space group P2_1/c, 20 atoms in the primitive cell, 14.37 Å³ per atom, 6.25 g/cm³", "Neighbours: Sr has 8 O at 2.52 to 2.95 Å [2 more O at 3.37 Å]. Y has 6 O (2 at 2.25 and 4 at 2.26 Å) [YO₆ octahedron]. Ta has 6 O (4 at 2.01 and 2 at 2.02 Å) [TaO₆ octahedron]. O1 has 1 Ta at 2.01 Å, 1 Y at 2.26 Å and 2 Sr at 2.52 and 2.66 Å. O2 has 1 Ta at 2.01 Å, 1 Y at 2.25 Å and 3 Sr (1 at 2.55, 1 at 2.81 and 1 at 2.94 Å). O3 has 1 Ta at 2.02 Å, 1 Y at 2.26 Å and 3 Sr (1 at 2.55, 1 at 2.80 and 1 at 2.95 Å). The shortest Sr–Y distance is 3.44 Å and Sr–Ta 3.45 Å.", "Formation energy: −3.177 eV per atom, from fcc Sr (space group Fm-3m), hcp Y (space group P6_3/mmc), bcc Ta (space group Im-3m) and O₂ molecules.", "Magnetism: no moments survive from a start with parallel spins.", "Band gap (PBE): 3.90 eV, indirect, from a point near k = (0.16, 0, −0.3) to Γ. At their nearest, the two edges' k-points lie 0.20 Å⁻¹ apart. The least direct gap is 3.93 eV, at Γ. Here k is in the reciprocal axes of the conventional cell."]}, "run_times": {"this_calculation": ["PBE single point, 2 runs (20 atoms): 18 s (36 k-points, spin-polarised) and 24 s (150 k-points) on 4 vCPUs (Intel Xeon).", "PBE relaxation (20 atoms, 36 k-points, 6 steps): 17 s on 4 vCPUs (Intel Xeon).", "PBE single point with band energies (20 atoms, 36 k-points, bands at 96 k-points): 16 s on 16 vCPUs (Intel Xeon).", "PBE single point with band energies (20 atoms, 36 k-points, bands at 55 k-points): 26 s on 4 vCPUs (Intel Xeon).", "Together these used 9.9 vCPU-minutes."]}}